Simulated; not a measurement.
{"material": "amorphous Ge₀.₆Hf₀.₄O₁.₂₂N₀.₅₂ on 4H-SiC", "family": "amorphous insulators on GaN and silicon carbide", "design": {"channel": "4H-SiC", "host": "Ge", "guest": "Hf", "share": 0.4, "nitrogen": 0.3}, "what": "one periodic stack of amorphous Ge₀.₆Hf₀.₄O₁.₂₂N₀.₅₂ and 4H-SiC(0001), with two interfaces", "formula": "Hf16C120Ge24H24N24O56Si120", "method": "Quenched from the melt with the learned potential PET-MAD, and partly relaxed in r²SCAN with the channel's inner planes held. The barriers use this stack's line-up, HSE06 edges for the channel, and dielectric-dependent PBE0 edges for the vibrating glass. The channel is two mirrored halves, whose backs are capped with hydrogen and face each other across a gap.", "check_against_measurements": {"summary": "Barriers for holes were compared with 18 photoemission values from three groups, mostly of simple oxides on GaN. A change of insulator within one group's values was 0.63 eV off, against 1.03 eV for predicting no change, but among the metal oxides alone it was hardly better than predicting no change. Barriers for electrons failed the same check (1.6 eV off, no better than no change), and oxynitrides, the interface's own dipole and the other properties are unchecked.", "properties": {"barrier for holes": {"bar": "missed, with an error in a change of 0.63 eV, where 0.5 was allowed and predicting no change gives 1.03", "least_change_taken_as_resolved": "0.65 eV"}}, "failed": {"barrier for electrons": "an error in a change of 1.63 eV, against a bar of 0.50 and 1.60 for predicting no change"}}, "known_limit": "Against 12 measured cases on GaN and SiC, ten of this method's conduction edges were within about 0.8 eV, as often high as low. MgO's was about 3 eV too low, and that of an oxide of Al and Ti 1.5 eV too high. So a change in the barrier for electrons between insulators was no better than predicting none.", "caveats": ["By our own rule, a cell is partly crystallised if its cations' strongest Bragg peak is over half a perfect crystal's. Glassy ones have 0.15 to 0.4 of it, and some lie between.", "The hybrid's gaps of these glasses can miss those of real films by about 2 eV either way. Silica's is 9.9 eV against a measured 8.9 (Afanas'ev and Stesmans, 2000), and MgO's barriers on GaN are 2.3 eV for holes and 0.1 for electrons, against a measured 1.2 and 2.8 (Supardan and colleagues, 2019)."], "quench_ps": 13.8, "partly_crystallised": false, "strongest_bragg_peak_of_the_cations": 0.209, "barriers_ev": {"electrons": 0.079, "holes": 1.516}, "r2scan_gap_at_one_k_point_ev": 0.024, "largest_force_left_ev_angstrom": 0.043, "structure_from_learned_potential": {"lattice_angstrom": [[9.228, 5.328, 0.0], [-9.228, 5.328, 0.0], [0.0, 0.0, 47.067]], "sites_fractional": [["Si", 0.0015, 0.5074, 0.5843], ["Si", 0.1681, 0.8312, 0.5827], ["Si", 0.0045, 0.0012, 0.5823], ["Si", 0.1636, 0.3352, 0.5816], ["Si", 0.3371, 0.6652, 0.5832], ["Si", 0.337, 0.1697, 0.5796], ["Si", 0.5006, 0.4999, 0.5816], ["Si", 0.6685, 0.8351, 0.5834], ["Si", 0.5009, 0.9997, 0.582], ["Si", 0.6665, 0.3325, 0.5821], ["Si", 0.8312, 0.6698, 0.5844], ["Si", 0.8327, 0.1688, 0.582], ["C", 0.1692, 0.667, 0.5696], ["C", 0.3334, 0.999, 0.5685], ["C", 0.1676, 0.1696, 0.5682], ["C", 0.3333, 0.4984, 0.5686], ["C", 0.501, 0.8336, 0.5692], ["C", 0.5033, 0.3358, 0.5679], ["C", 0.6659, 0.6675, 0.5691], ["C", 0.8367, 0.0027, 0.5696], ["C", 0.6664, 0.1665, 0.5681], ["C", 0.8333, 0.5029, 0.5703], ["C", 0.0005, 0.8324, 0.5691], ["C", 0.9982, 0.3377, 0.569], ["Si", 0.1669, 0.6666, 0.5293], ["Si", 0.333, 0.9991, 0.5286], ["Si", 0.1663, 0.1671, 0.5285], ["Si", 0.3333, 0.4998, 0.5288], ["Si", 0.5001, 0.8332, 0.5292], ["Si", 0.5009, 0.3341, 0.5283], ["Si", 0.6667, 0.6669, 0.5291], ["Si", 0.8339, 0.0003, 0.5292], ["Si", 0.6666, 0.1666, 0.5285], ["Si", 0.8336, 0.5008, 0.5296], ["Si", 0.9997, 0.8327, 0.5292], ["Si", 0.9994, 0.3345, 0.5289], ["C", 0.1667, 0.5, 0.5155], ["C", 0.3333, 0.8333, 0.5155], ["C", 0.1667, 1.0, 0.5155], ["C", 0.3333, 0.3333, 0.5155], ["C", 0.5, 0.6667, 0.5155], ["C", 0.5, 0.1667, 0.5155], ["C", 0.6667, 0.5, 0.5155], ["C", 0.8333, 0.8333, 0.5155], ["C", 0.6667, 1.0, 0.5155], ["C", 0.8333, 0.3333, 0.5155], ["C", 0.0, 0.6667, 0.5155], ["C", 0.0, 0.1667, 0.5155], ["Si", 0.1667, 0.5, 0.4752], ["Si", 0.3333, 0.8333, 0.4752], ["Si", 0.1667, 1.0, 0.4752], ["Si", 0.3333, 0.3333, 0.4752], ["Si", 0.5, 0.6667, 0.4752], ["Si", 0.5, 0.1667, 0.4752], ["Si", 0.6667, 0.5, 0.4752], ["Si", 0.8333, 0.8333, 0.4752], ["Si", 0.6667, 1.0, 0.4752], ["Si", 0.8333, 0.3333, 0.4752], ["Si", 0.0, 0.6667, 0.4752], ["Si", 0.0, 0.1667, 0.4752], ["C", 0.1667, 0.6667, 0.4618], ["C", 0.3333, 0.0, 0.4618], ["C", 0.1667, 0.1667, 0.4618], ["C", 0.3333, 0.5, 0.4618], ["C", 0.5, 0.8333, 0.4618], ["C", 0.5, 0.3333, 0.4618], ["C", 0.6667, 0.6667, 0.4618], ["C", 0.8333, 0.0, 0.4618], ["C", 0.6667, 0.1667, 0.4618], ["C", 0.8333, 0.5, 0.4618], ["C", 0.0, 0.8333, 0.4618], ["C", 0.0, 0.3333, 0.4618], ["Si", 0.1667, 0.6667, 0.4217], ["Si", 0.3333, 0.0, 0.4217], ["Si", 0.1667, 0.1667, 0.4217], ["Si", 0.3333, 0.5, 0.4217], ["Si", 0.5, 0.8333, 0.4217], ["Si", 0.5, 0.3333, 0.4217], ["Si", 0.6667, 0.6667, 0.4217], ["Si", 0.8333, 0.0, 0.4217], ["Si", 0.6667, 0.1667, 0.4217], ["Si", 0.8333, 0.5, 0.4217], ["Si", 0.0, 0.8333, 0.4217], ["Si", 0.0, 0.3333, 0.4217], ["C", 1.0, 0.5, 0.4085], ["C", 0.1667, 0.8333, 0.4085], ["C", 0.0, 0.0, 0.4085], ["C", 0.1667, 0.3333, 0.4085], ["C", 0.3333, 0.6667, 0.4085], ["C", 0.3333, 0.1667, 0.4085], ["C", 0.5, 0.5, 0.4085], ["C", 0.6667, 0.8333, 0.4085], ["C", 0.5, 1.0, 0.4085], ["C", 0.6667, 0.3333, 0.4085], ["C", 0.8333, 0.6667, 0.4085], ["C", 0.8333, 0.1667, 0.4085], ["Si", 1.0, 0.5, 0.3683], ["Si", 0.1667, 0.8333, 0.3683], ["Si", 0.0, 0.0, 0.3683], ["Si", 0.1667, 0.3333, 0.3683], ["Si", 0.3333, 0.6667, 0.3683], ["Si", 0.3333, 0.1667, 0.3683], ["Si", 0.5, 0.5, 0.3683], ["Si", 0.6667, 0.8333, 0.3683], ["Si", 0.5, 1.0, 0.3683], ["Si", 0.6667, 0.3333, 0.3683], ["Si", 0.8333, 0.6667, 0.3683], ["Si", 0.8333, 0.1667, 0.3683], ["C", 0.1667, 0.6667, 0.3549], ["C", 0.3333, 0.0, 0.3549], ["C", 0.1667, 0.1667, 0.3549], ["C", 0.3333, 0.5, 0.3549], ["C", 0.5, 0.8333, 0.3549], ["C", 0.5, 0.3333, 0.3549], ["C", 0.6667, 0.6667, 0.3549], ["C", 0.8333, 0.0, 0.3549], ["C", 0.6667, 0.1667, 0.3549], ["C", 0.8333, 0.5, 0.3549], ["C", 0.0, 0.8333, 0.3549], ["C", 0.0, 0.3333, 0.3549], ["H", 0.1667, 0.6667, 0.3321], ["H", 0.3333, 0.0, 0.3321], ["H", 0.1667, 0.1667, 0.3321], ["H", 0.3333, 0.5, 0.3321], ["H", 0.5, 0.8333, 0.3321], ["H", 0.5, 0.3333, 0.3321], ["H", 0.6667, 0.6667, 0.3321], ["H", 0.8333, 0.0, 0.3321], ["H", 0.6667, 0.1667, 0.3321], ["H", 0.8333, 0.5, 0.3321], ["H", 0.0, 0.8333, 0.3321], ["H", 0.0, 0.3333, 0.3321], ["Si", 0.9958, 0.5015, 0.9999], ["Si", 0.164, 0.836, 0.999], ["Si", 0.9983, 0.9994, 0.0], ["Si", 0.1708, 0.3355, 0.9994], ["Si", 0.3301, 0.6658, 0.9998], ["Si", 0.3329, 0.1707, 0.9971], ["Si", 0.5028, 0.5062, 0.9977], ["Si", 0.6648, 0.8325, 0.0022], ["Si", 0.4986, 0.0014, 0.0008], ["Si", 0.6688, 0.3425, 0.0025], ["Si", 0.8344, 0.669, 0.0007], ["Si", 0.8352, 0.17, 0.998], ["C", 0.1651, 0.6684, 0.0128], ["C", 0.3325, 0.0036, 0.0125], ["C", 0.1666, 0.1674, 0.0126], ["C", 0.336, 0.5023, 0.0132], ["C", 0.4972, 0.8333, 0.014], ["C", 0.4964, 0.3369, 0.013], ["C", 0.6666, 0.667, 0.0134], ["C", 0.832, 0.0026, 0.0134], ["C", 0.6685, 0.1702, 0.0135], ["C", 0.8354, 0.5055, 0.0154], ["C", 0.9987, 0.8344, 0.0143], ["C", 0.0013, 0.3347, 0.012], ["Si", 0.1663, 0.6671, 0.053], ["Si", 0.333, 0.0011, 0.0528], ["Si", 0.1673, 0.1668, 0.0528], ["Si", 0.3342, 0.5001, 0.0531], ["Si", 0.499, 0.8332, 0.0537], ["Si", 0.4982, 0.3339, 0.053], ["Si", 0.6663, 0.6659, 0.0535], ["Si", 0.8333, 0.0011, 0.0533], ["Si", 0.6675, 0.1671, 0.0533], ["Si", 0.8342, 0.5014, 0.0542], ["Si", 0.9999, 0.8333, 0.0536], ["Si", 0.9999, 0.3331, 0.0527], ["C", 0.1667, 0.5, 0.0668], ["C", 0.3333, 0.8333, 0.0668], ["C", 0.1667, 1.0, 0.0668], ["C", 0.3333, 0.3333, 0.0668], ["C", 0.5, 0.6667, 0.0668], ["C", 0.5, 0.1667, 0.0668], ["C", 0.6667, 0.5, 0.0668], ["C", 0.8333, 0.8333, 0.0668], ["C", 0.6667, 1.0, 0.0668], ["C", 0.8333, 0.3333, 0.0668], ["C", 0.0, 0.6667, 0.0668], ["C", 0.0, 0.1667, 0.0668], ["Si", 0.1667, 0.5, 0.107], ["Si", 0.3333, 0.8333, 0.107], ["Si", 0.1667, 1.0, 0.107], ["Si", 0.3333, 0.3333, 0.107], ["Si", 0.5, 0.6667, 0.107], ["Si", 0.5, 0.1667, 0.107], ["Si", 0.6667, 0.5, 0.107], ["Si", 0.8333, 0.8333, 0.107], ["Si", 0.6667, 1.0, 0.107], ["Si", 0.8333, 0.3333, 0.107], ["Si", 0.0, 0.6667, 0.107], ["Si", 0.0, 0.1667, 0.107], ["C", 0.1667, 0.6667, 0.1204], ["C", 0.3333, 0.0, 0.1204], ["C", 0.1667, 0.1667, 0.1204], ["C", 0.3333, 0.5, 0.1204], ["C", 0.5, 0.8333, 0.1204], ["C", 0.5, 0.3333, 0.1204], ["C", 0.6667, 0.6667, 0.1204], ["C", 0.8333, 0.0, 0.1204], ["C", 0.6667, 0.1667, 0.1204], ["C", 0.8333, 0.5, 0.1204], ["C", 0.0, 0.8333, 0.1204], ["C", 0.0, 0.3333, 0.1204], ["Si", 0.1667, 0.6667, 0.1605], ["Si", 0.3333, 0.0, 0.1605], ["Si", 0.1667, 0.1667, 0.1605], ["Si", 0.3333, 0.5, 0.1605], ["Si", 0.5, 0.8333, 0.1605], ["Si", 0.5, 0.3333, 0.1605], ["Si", 0.6667, 0.6667, 0.1605], ["Si", 0.8333, 0.0, 0.1605], ["Si", 0.6667, 0.1667, 0.1605], ["Si", 0.8333, 0.5, 0.1605], ["Si", 0.0, 0.8333, 0.1605], ["Si", 0.0, 0.3333, 0.1605], ["C", 1.0, 0.5, 0.1737], ["C", 0.1667, 0.8333, 0.1737], ["C", 0.0, 0.0, 0.1737], ["C", 0.1667, 0.3333, 0.1737], ["C", 0.3333, 0.6667, 0.1737], ["C", 0.3333, 0.1667, 0.1737], ["C", 0.5, 0.5, 0.1737], ["C", 0.6667, 0.8333, 0.1737], ["C", 0.5, 1.0, 0.1737], ["C", 0.6667, 0.3333, 0.1737], ["C", 0.8333, 0.6667, 0.1737], ["C", 0.8333, 0.1667, 0.1737], ["Si", 1.0, 0.5, 0.214], ["Si", 0.1667, 0.8333, 0.214], ["Si", 0.0, 0.0, 0.214], ["Si", 0.1667, 0.3333, 0.214], ["Si", 0.3333, 0.6667, 0.214], ["Si", 0.3333, 0.1667, 0.214], ["Si", 0.5, 0.5, 0.214], ["Si", 0.6667, 0.8333, 0.214], ["Si", 0.5, 1.0, 0.214], ["Si", 0.6667, 0.3333, 0.214], ["Si", 0.8333, 0.6667, 0.214], ["Si", 0.8333, 0.1667, 0.214], ["C", 0.1667, 0.6667, 0.2274], ["C", 0.3333, 0.0, 0.2274], ["C", 0.1667, 0.1667, 0.2274], ["C", 0.3333, 0.5, 0.2274], ["C", 0.5, 0.8333, 0.2274], ["C", 0.5, 0.3333, 0.2274], ["C", 0.6667, 0.6667, 0.2274], ["C", 0.8333, 0.0, 0.2274], ["C", 0.6667, 0.1667, 0.2274], ["C", 0.8333, 0.5, 0.2274], ["C", 0.0, 0.8333, 0.2274], ["C", 0.0, 0.3333, 0.2274], ["H", 0.1667, 0.6667, 0.2501], ["H", 0.3333, 0.0, 0.2501], ["H", 0.1667, 0.1667, 0.2501], ["H", 0.3333, 0.5, 0.2501], ["H", 0.5, 0.8333, 0.2501], ["H", 0.5, 0.3333, 0.2501], ["H", 0.6667, 0.6667, 0.2501], ["H", 0.8333, 0.0, 0.2501], ["H", 0.6667, 0.1667, 0.2501], ["H", 0.8333, 0.5, 0.2501], ["H", 0.0, 0.8333, 0.2501], ["H", 0.0, 0.3333, 0.2501], ["N", 0.1748, 0.837, 0.6195], ["Hf", 0.751, 0.7617, 0.6494], ["N", 0.6741, 0.8805, 0.8659], ["O", 0.611, 0.1749, 0.8659], ["O", 0.2118, 0.6433, 0.6662], ["O", 0.6719, 0.503, 0.9195], ["O", 0.4531, 0.2004, 0.9082], ["O", 0.6504, 0.314, 0.617], ["N", 0.0184, 0.7458, 0.6731], ["O", 0.2924, 0.3317, 0.9081], ["O", 0.111, 0.3108, 0.7892], ["N", 0.7629, 0.3136, 0.9206], ["N", 0.7472, 0.4408, 0.8106], ["Ge", 0.4947, 0.0552, 0.8404], ["O", 0.3277, 0.3094, 0.7508], ["Hf", 0.0067, 0.8527, 0.9378], ["O", 0.8932, 0.0659, 0.8214], ["O", 0.6804, 0.838, 0.6171], ["Ge", 0.5568, 0.3617, 0.8226], ["O", 0.1026, 0.1654, 0.7059], ["N", 0.8007, 0.8135, 0.9191], ["Hf", 0.5482, 0.1916, 0.9449], ["O", 0.0213, 0.6228, 0.8154], ["O", 0.516, 0.0104, 0.6167], ["Ge", 0.4226, 0.3249, 0.6372], ["Hf", 0.6167, 0.1704, 0.7814], ["Ge", 0.0068, 0.2577, 0.7023], ["O", 0.2477, 0.2732, 0.8358], ["O", 0.8239, 0.6765, 0.6186], ["N", 0.0785, 0.4168, 0.9186], ["O", 0.8831, 0.9489, 0.6676], ["Ge", 0.6931, 0.7579, 0.7784], ["Ge", 0.8854, 0.6098, 0.7908], ["O", 0.4713, 0.4106, 0.7958], ["Ge", 0.896, 0.4658, 0.8351], ["O", 0.013, 0.3289, 0.669], ["O", 0.0737, 0.4042, 0.7258], ["Hf", 0.5937, 0.2662, 0.6984], ["O", 0.2759, 0.6883, 0.9094], ["Ge", 0.1867, 0.0067, 0.631], ["N", 0.5071, 0.0009, 0.9644], ["Hf", 0.3482, 0.4038, 0.8658], ["O", 0.655, 0.8273, 0.9672], ["Ge", 0.2887, 0.1782, 0.9251], ["O", 0.6132, 0.9356, 0.9157], ["O", 0.5422, 0.4301, 0.7163], ["Hf", 0.4583, 0.7775, 0.8841], ["Ge", 0.8991, 0.2587, 0.9265], ["N", 0.3902, 0.8653, 0.8517], ["Hf", 0.037, 0.9462, 0.6888], ["O", 0.6144, 0.3227, 0.7569], ["Ge", 0.9661, 0.9098, 0.7613], ["O", 0.3208, 0.6502, 0.9655], ["O", 0.9937, 0.9868, 0.9662], ["Ge", 0.6587, 0.1635, 0.6331], ["O", 0.5412, 0.6921, 0.6637], ["O", 0.1441, 0.0167, 0.9134], ["O", 0.6257, 0.0403, 0.8172], ["O", 0.2986, 0.3496, 0.6583], ["Ge", 0.6414, 0.6436, 0.9314], ["O", 0.9707, 0.4913, 0.9659], ["O", 0.6143, 0.854, 0.7129], ["O", 0.0283, 0.0044, 0.6168], ["Hf", 0.244, 0.2376, 0.792], ["Ge", 0.9441, 0.2374, 0.806], ["N", 0.8638, 0.7638, 0.7888], ["Ge", 0.7776, 0.943, 0.8983], ["O", 0.3442, 0.6509, 0.6168], ["O", 0.8311, 0.1637, 0.7189], ["N", 0.0087, 0.5135, 0.6217], ["O", 0.1192, 0.0402, 0.7792], ["O", 0.4862, 0.6237, 0.9114], ["Ge", 0.9929, 0.3404, 0.6326], ["N", 0.4625, 0.1633, 0.8139], ["O", 0.5075, 0.5346, 0.9619], ["Hf", 0.3367, 0.5651, 0.6556], ["O", 0.9342, 0.5746, 0.7567], ["Ge", 0.6542, 0.9787, 0.9522], ["O", 0.2191, 0.0595, 0.6663], ["N", 0.34, 0.1664, 0.6157], ["N", 0.6723, 0.3687, 0.9677], ["O", 0.857, 0.4867, 0.8694], ["Hf", 0.5654, 0.6492, 0.708], ["Ge", 0.8215, 0.4916, 0.9439], ["Hf", 0.2916, 0.5016, 0.9367], ["O", 0.1476, 0.8379, 0.9652], ["N", 0.8294, 0.1859, 0.6189], ["Ge", 0.0983, 0.6849, 0.646], ["O", 0.1444, 0.3377, 0.6164], ["Ge", 0.3299, 0.7089, 0.8252], ["O", 0.9591, 0.3431, 0.8362], ["Hf", 0.6588, 0.358, 0.8859], ["O", 0.6447, 0.1623, 0.6692], ["N", 0.5389, 0.417, 0.8579], ["Hf", 0.9006, 0.381, 0.7442], ["Hf", 0.8954, 0.6438, 0.7081], ["O", 0.5234, 0.3386, 0.6671], ["O", 0.1894, 0.3432, 0.965], ["N", 0.825, 0.1489, 0.9606], ["Ge", 0.5187, 0.4264, 0.7557], ["O", 0.3607, 0.6008, 0.8571], ["N", 0.5884, 0.6208, 0.7534], ["Hf", 0.3305, 0.2972, 0.7013], ["O", 0.8078, 0.4157, 0.7098], ["O", 0.5843, 0.0323, 0.7509], ["Ge", 0.0867, 0.586, 0.9137], ["O", 0.9023, 0.1274, 0.9029], ["O", 0.6117, 0.7808, 0.8097], ["Ge", 0.7131, 0.9417, 0.8299], ["O", 0.4972, 0.4865, 0.6168], ["N", 0.9679, 0.6459, 0.921], ["O", 0.3957, 0.1534, 0.711], ["N", 0.8333, 0.2566, 0.7799], ["N", 0.8053, 0.9417, 0.7622], ["O", 0.3533, 0.5058, 0.7001], ["N", 0.3554, 0.1824, 0.9608], ["Ge", 0.7116, 0.9908, 0.7362], ["N", 0.7436, 0.6642, 0.6895], ["O", 0.8306, 0.6664, 0.9654], ["N", 0.9922, 0.8484, 0.728]]}, "structure_after_r2scan": {"lattice_angstrom": [[9.228, 5.328, 0.0], [-9.228, 5.328, 0.0], [0.0, 0.0, 47.067]], "sites_fractional": [["Si", 0.0005, 0.504, 0.5837], ["Si", 0.1668, 0.8278, 0.5824], ["Si", 0.0043, 0.9989, 0.5817], ["Si", 0.1659, 0.3348, 0.5818], ["Si", 0.3378, 0.6643, 0.5827], ["Si", 0.337, 0.1674, 0.5807], ["Si", 0.4978, 0.4971, 0.5815], ["Si", 0.6669, 0.8344, 0.5819], ["Si", 0.5003, 0.9977, 0.5814], ["Si", 0.6666, 0.3299, 0.5812], ["Si", 0.8305, 0.6682, 0.5837], ["Si", 0.8327, 0.1658, 0.5813], ["C", 0.1689, 0.6644, 0.5695], ["C", 0.3323, 0.9973, 0.5688], ["C", 0.1684, 0.1687, 0.5688], ["C", 0.3329, 0.4974, 0.5684], ["C", 0.4999, 0.8323, 0.5686], ["C", 0.5023, 0.3337, 0.5683], ["C", 0.6643, 0.6653, 0.5692], ["C", 0.8367, 0.0004, 0.5692], ["C", 0.6665, 0.1643, 0.5677], ["C", 0.8331, 0.5013, 0.5702], ["C", 0.0, 0.8303, 0.5689], ["C", 0.9994, 0.3351, 0.5692], ["Si", 0.1669, 0.6662, 0.5291], ["Si", 0.3328, 0.999, 0.5287], ["Si", 0.1668, 0.1673, 0.5287], ["Si", 0.3331, 0.4994, 0.5286], ["Si", 0.4997, 0.8329, 0.5287], ["Si", 0.5004, 0.3335, 0.5284], ["Si", 0.6662, 0.6663, 0.529], ["Si", 0.8341, 0.0001, 0.5289], ["Si", 0.6666, 0.166, 0.5283], ["Si", 0.8336, 0.5007, 0.5293], ["Si", 0.9997, 0.8323, 0.529], ["Si", 0.9999, 0.3341, 0.5289], ["C", 0.1667, 0.5, 0.5155], ["C", 0.3333, 0.8333, 0.5155], ["C", 0.1667, 1.0, 0.5155], ["C", 0.3333, 0.3333, 0.5155], ["C", 0.5, 0.6667, 0.5155], ["C", 0.5, 0.1667, 0.5155], ["C", 0.6667, 0.5, 0.5155], ["C", 0.8333, 0.8333, 0.5155], ["C", 0.6667, 1.0, 0.5155], ["C", 0.8333, 0.3333, 0.5155], ["C", 0.0, 0.6667, 0.5155], ["C", 0.0, 0.1667, 0.5155], ["Si", 0.1667, 0.5, 0.4752], ["Si", 0.3333, 0.8333, 0.4752], ["Si", 0.1667, 1.0, 0.4752], ["Si", 0.3333, 0.3333, 0.4752], ["Si", 0.5, 0.6667, 0.4752], ["Si", 0.5, 0.1667, 0.4752], ["Si", 0.6667, 0.5, 0.4752], ["Si", 0.8333, 0.8333, 0.4752], ["Si", 0.6667, 1.0, 0.4752], ["Si", 0.8333, 0.3333, 0.4752], ["Si", 0.0, 0.6667, 0.4752], ["Si", 0.0, 0.1667, 0.4752], ["C", 0.1667, 0.6667, 0.4618], ["C", 0.3333, 0.0, 0.4618], ["C", 0.1667, 0.1667, 0.4618], ["C", 0.3333, 0.5, 0.4618], ["C", 0.5, 0.8333, 0.4618], ["C", 0.5, 0.3333, 0.4618], ["C", 0.6667, 0.6667, 0.4618], ["C", 0.8333, 0.0, 0.4618], ["C", 0.6667, 0.1667, 0.4618], ["C", 0.8333, 0.5, 0.4618], ["C", 0.0, 0.8333, 0.4618], ["C", 0.0, 0.3333, 0.4618], ["Si", 0.1667, 0.6667, 0.4217], ["Si", 0.3333, 0.0, 0.4217], ["Si", 0.1667, 0.1667, 0.4217], ["Si", 0.3333, 0.5, 0.4217], ["Si", 0.5, 0.8333, 0.4217], ["Si", 0.5, 0.3333, 0.4217], ["Si", 0.6667, 0.6667, 0.4217], ["Si", 0.8333, 0.0, 0.4217], ["Si", 0.6667, 0.1667, 0.4217], ["Si", 0.8333, 0.5, 0.4217], ["Si", 0.0, 0.8333, 0.4217], ["Si", 0.0, 0.3333, 0.4217], ["C", 1.0, 0.5, 0.4085], ["C", 0.1667, 0.8333, 0.4085], ["C", 0.0, 0.0, 0.4085], ["C", 0.1667, 0.3333, 0.4085], ["C", 0.3333, 0.6667, 0.4085], ["C", 0.3333, 0.1667, 0.4085], ["C", 0.5, 0.5, 0.4085], ["C", 0.6667, 0.8333, 0.4085], ["C", 0.5, 1.0, 0.4085], ["C", 0.6667, 0.3333, 0.4085], ["C", 0.8333, 0.6667, 0.4085], ["C", 0.8333, 0.1667, 0.4085], ["Si", 1.0, 0.5, 0.3683], ["Si", 0.1667, 0.8333, 0.3683], ["Si", 0.0, 0.0, 0.3683], ["Si", 0.1667, 0.3333, 0.3683], ["Si", 0.3333, 0.6667, 0.3683], ["Si", 0.3333, 0.1667, 0.3683], ["Si", 0.5, 0.5, 0.3683], ["Si", 0.6667, 0.8333, 0.3683], ["Si", 0.5, 1.0, 0.3683], ["Si", 0.6667, 0.3333, 0.3683], ["Si", 0.8333, 0.6667, 0.3683], ["Si", 0.8333, 0.1667, 0.3683], ["C", 0.1667, 0.6667, 0.3549], ["C", 0.3333, 0.0, 0.3549], ["C", 0.1667, 0.1667, 0.3549], ["C", 0.3333, 0.5, 0.3549], ["C", 0.5, 0.8333, 0.3549], ["C", 0.5, 0.3333, 0.3549], ["C", 0.6667, 0.6667, 0.3549], ["C", 0.8333, 0.0, 0.3549], ["C", 0.6667, 0.1667, 0.3549], ["C", 0.8333, 0.5, 0.3549], ["C", 0.0, 0.8333, 0.3549], ["C", 0.0, 0.3333, 0.3549], ["H", 0.1667, 0.6667, 0.3321], ["H", 0.3333, 0.0, 0.3321], ["H", 0.1667, 0.1667, 0.3321], ["H", 0.3333, 0.5, 0.3321], ["H", 0.5, 0.8333, 0.3321], ["H", 0.5, 0.3333, 0.3321], ["H", 0.6667, 0.6667, 0.3321], ["H", 0.8333, 0.0, 0.3321], ["H", 0.6667, 0.1667, 0.3321], ["H", 0.8333, 0.5, 0.3321], ["H", 0.0, 0.8333, 0.3321], ["H", 0.0, 0.3333, 0.3321], ["Si", 0.9961, 0.5001, 0.0002], ["Si", 0.1638, 0.834, 0.999], ["Si", 0.9984, 0.998, 0.9999], ["Si", 0.1707, 0.334, 0.9996], ["Si", 0.3298, 0.6646, 0.9998], ["Si", 0.3326, 0.1682, 0.9972], ["Si", 0.5026, 0.5055, 0.9981], ["Si", 0.6647, 0.8309, 0.0023], ["Si", 0.4978, 0.9986, 0.0008], ["Si", 0.6701, 0.3403, 0.0027], ["Si", 0.8336, 0.6675, 0.0009], ["Si", 0.8359, 0.1681, 0.9984], ["C", 0.1647, 0.6668, 0.0128], ["C", 0.3317, 0.0014, 0.0124], ["C", 0.1662, 0.1658, 0.0125], ["C", 0.3353, 0.5008, 0.0133], ["C", 0.497, 0.8312, 0.0139], ["C", 0.4958, 0.3355, 0.0129], ["C", 0.6666, 0.6659, 0.0135], ["C", 0.832, 0.0006, 0.0134], ["C", 0.6679, 0.1676, 0.0136], ["C", 0.8351, 0.5041, 0.0153], ["C", 0.9984, 0.8328, 0.0141], ["C", 0.0015, 0.3336, 0.0121], ["Si", 0.1663, 0.6669, 0.053], ["Si", 0.3329, 0.0006, 0.0528], ["Si", 0.1673, 0.1664, 0.0529], ["Si", 0.3343, 0.5002, 0.0532], ["Si", 0.4989, 0.8328, 0.0537], ["Si", 0.4987, 0.3337, 0.0531], ["Si", 0.6664, 0.666, 0.0536], ["Si", 0.8335, 0.0008, 0.0534], ["Si", 0.6675, 0.1669, 0.0535], ["Si", 0.8344, 0.5014, 0.0543], ["Si", 0.9998, 0.8331, 0.0535], ["Si", 0.0001, 0.3329, 0.0529], ["C", 0.1667, 0.5, 0.0668], ["C", 0.3333, 0.8333, 0.0668], ["C", 0.1667, 1.0, 0.0668], ["C", 0.3333, 0.3333, 0.0668], ["C", 0.5, 0.6667, 0.0668], ["C", 0.5, 0.1667, 0.0668], ["C", 0.6667, 0.5, 0.0668], ["C", 0.8333, 0.8333, 0.0668], ["C", 0.6667, 1.0, 0.0668], ["C", 0.8333, 0.3333, 0.0668], ["C", 0.0, 0.6667, 0.0668], ["C", 0.0, 0.1667, 0.0668], ["Si", 0.1667, 0.5, 0.107], ["Si", 0.3333, 0.8333, 0.107], ["Si", 0.1667, 1.0, 0.107], ["Si", 0.3333, 0.3333, 0.107], ["Si", 0.5, 0.6667, 0.107], ["Si", 0.5, 0.1667, 0.107], ["Si", 0.6667, 0.5, 0.107], ["Si", 0.8333, 0.8333, 0.107], ["Si", 0.6667, 1.0, 0.107], ["Si", 0.8333, 0.3333, 0.107], ["Si", 0.0, 0.6667, 0.107], ["Si", 0.0, 0.1667, 0.107], ["C", 0.1667, 0.6667, 0.1204], ["C", 0.3333, 0.0, 0.1204], ["C", 0.1667, 0.1667, 0.1204], ["C", 0.3333, 0.5, 0.1204], ["C", 0.5, 0.8333, 0.1204], ["C", 0.5, 0.3333, 0.1204], ["C", 0.6667, 0.6667, 0.1204], ["C", 0.8333, 0.0, 0.1204], ["C", 0.6667, 0.1667, 0.1204], ["C", 0.8333, 0.5, 0.1204], ["C", 0.0, 0.8333, 0.1204], ["C", 0.0, 0.3333, 0.1204], ["Si", 0.1667, 0.6667, 0.1605], ["Si", 0.3333, 0.0, 0.1605], ["Si", 0.1667, 0.1667, 0.1605], ["Si", 0.3333, 0.5, 0.1605], ["Si", 0.5, 0.8333, 0.1605], ["Si", 0.5, 0.3333, 0.1605], ["Si", 0.6667, 0.6667, 0.1605], ["Si", 0.8333, 0.0, 0.1605], ["Si", 0.6667, 0.1667, 0.1605], ["Si", 0.8333, 0.5, 0.1605], ["Si", 0.0, 0.8333, 0.1605], ["Si", 0.0, 0.3333, 0.1605], ["C", 1.0, 0.5, 0.1737], ["C", 0.1667, 0.8333, 0.1737], ["C", 0.0, 0.0, 0.1737], ["C", 0.1667, 0.3333, 0.1737], ["C", 0.3333, 0.6667, 0.1737], ["C", 0.3333, 0.1667, 0.1737], ["C", 0.5, 0.5, 0.1737], ["C", 0.6667, 0.8333, 0.1737], ["C", 0.5, 1.0, 0.1737], ["C", 0.6667, 0.3333, 0.1737], ["C", 0.8333, 0.6667, 0.1737], ["C", 0.8333, 0.1667, 0.1737], ["Si", 1.0, 0.5, 0.214], ["Si", 0.1667, 0.8333, 0.214], ["Si", 0.0, 0.0, 0.214], ["Si", 0.1667, 0.3333, 0.214], ["Si", 0.3333, 0.6667, 0.214], ["Si", 0.3333, 0.1667, 0.214], ["Si", 0.5, 0.5, 0.214], ["Si", 0.6667, 0.8333, 0.214], ["Si", 0.5, 1.0, 0.214], ["Si", 0.6667, 0.3333, 0.214], ["Si", 0.8333, 0.6667, 0.214], ["Si", 0.8333, 0.1667, 0.214], ["C", 0.1667, 0.6667, 0.2274], ["C", 0.3333, 0.0, 0.2274], ["C", 0.1667, 0.1667, 0.2274], ["C", 0.3333, 0.5, 0.2274], ["C", 0.5, 0.8333, 0.2274], ["C", 0.5, 0.3333, 0.2274], ["C", 0.6667, 0.6667, 0.2274], ["C", 0.8333, 0.0, 0.2274], ["C", 0.6667, 0.1667, 0.2274], ["C", 0.8333, 0.5, 0.2274], ["C", 0.0, 0.8333, 0.2274], ["C", 0.0, 0.3333, 0.2274], ["H", 0.1667, 0.6667, 0.2501], ["H", 0.3333, 0.0, 0.2501], ["H", 0.1667, 0.1667, 0.2501], ["H", 0.3333, 0.5, 0.2501], ["H", 0.5, 0.8333, 0.2501], ["H", 0.5, 0.3333, 0.2501], ["H", 0.6667, 0.6667, 0.2501], ["H", 0.8333, 0.0, 0.2501], ["H", 0.6667, 0.1667, 0.2501], ["H", 0.8333, 0.5, 0.2501], ["H", 0.0, 0.8333, 0.2501], ["H", 0.0, 0.3333, 0.2501], ["N", 0.1694, 0.8286, 0.6196], ["Hf", 0.7485, 0.7714, 0.6461], ["N", 0.6758, 0.8763, 0.8663], ["O", 0.6169, 0.179, 0.8651], ["O", 0.2152, 0.6286, 0.6647], ["O", 0.6694, 0.4977, 0.9199], ["O", 0.4539, 0.1948, 0.9074], ["O", 0.6508, 0.307, 0.6159], ["N", 0.0163, 0.718, 0.6748], ["O", 0.297, 0.3294, 0.9084], ["O", 0.1185, 0.2915, 0.7893], ["N", 0.7651, 0.3109, 0.9211], ["N", 0.754, 0.4275, 0.8103], ["Ge", 0.4957, 0.0516, 0.8413], ["O", 0.3378, 0.3065, 0.752], ["Hf", 0.0081, 0.8512, 0.9379], ["O", 0.8959, 0.0524, 0.8207], ["O", 0.6746, 0.8423, 0.616], ["Ge", 0.5663, 0.3599, 0.8237], ["O", 0.0882, 0.1474, 0.7064], ["N", 0.8011, 0.8085, 0.9193], ["Hf", 0.5465, 0.1862, 0.9445], ["O", 0.0281, 0.6099, 0.8157], ["O", 0.5148, 0.0051, 0.6163], ["Ge", 0.4372, 0.3233, 0.6383], ["Hf", 0.6223, 0.1635, 0.783], ["Ge", 0.9905, 0.2377, 0.7012], ["O", 0.2601, 0.2746, 0.837], ["O", 0.8217, 0.6781, 0.6183], ["N", 0.0811, 0.4146, 0.919], ["O", 0.8763, 0.9569, 0.6655], ["Ge", 0.7051, 0.7529, 0.7791], ["Ge", 0.8929, 0.6004, 0.7918], ["O", 0.4846, 0.4101, 0.7959], ["Ge", 0.9023, 0.4509, 0.8351], ["O", 0.012, 0.3194, 0.6687], ["O", 0.069, 0.3834, 0.7254], ["Hf", 0.5981, 0.2769, 0.6946], ["O", 0.2752, 0.686, 0.9091], ["Ge", 0.182, 0.9987, 0.6312], ["N", 0.5074, 0.9983, 0.9643], ["Hf", 0.3589, 0.4065, 0.8669], ["O", 0.6554, 0.8249, 0.9671], ["Ge", 0.2908, 0.1741, 0.9248], ["O", 0.6141, 0.9323, 0.9158], ["O", 0.5479, 0.4326, 0.7154], ["Hf", 0.4591, 0.7748, 0.8853], ["Ge", 0.9022, 0.2561, 0.9271], ["N", 0.3929, 0.8629, 0.8524], ["Hf", 0.0092, 0.9278, 0.6892], ["O", 0.6141, 0.3079, 0.7564], ["Ge", 0.9825, 0.9069, 0.7637], ["O", 0.3204, 0.6477, 0.9654], ["O", 0.9944, 0.9849, 0.966], ["Ge", 0.659, 0.1575, 0.632], ["O", 0.5472, 0.6728, 0.6633], ["O", 0.1453, 0.0134, 0.913], ["O", 0.6291, 0.036, 0.8182], ["O", 0.3148, 0.3393, 0.6618], ["Ge", 0.643, 0.6408, 0.9323], ["O", 0.9688, 0.4884, 0.9661], ["O", 0.6167, 0.8431, 0.7146], ["O", 0.0257, 0.9987, 0.6164], ["Hf", 0.2602, 0.2309, 0.7945], ["Ge", 0.951, 0.2246, 0.8054], ["N", 0.8743, 0.7568, 0.7899], ["Ge", 0.7797, 0.9394, 0.8987], ["O", 0.35, 0.6529, 0.6165], ["O", 0.8177, 0.1503, 0.7185], ["N", 0.0064, 0.5058, 0.6214], ["O", 0.139, 0.0318, 0.7812], ["O", 0.488, 0.6206, 0.9116], ["Ge", 0.9921, 0.3337, 0.6323], ["N", 0.4637, 0.1605, 0.8145], ["O", 0.5077, 0.5315, 0.9621], ["Hf", 0.3395, 0.5502, 0.6529], ["O", 0.94, 0.5651, 0.757], ["Ge", 0.6548, 0.976, 0.9525], ["O", 0.1876, 0.021, 0.667], ["N", 0.3392, 0.1618, 0.6174], ["N", 0.6718, 0.3624, 0.9676], ["O", 0.8639, 0.478, 0.869], ["Hf", 0.5727, 0.6435, 0.7073], ["Ge", 0.8223, 0.4917, 0.9443], ["Hf", 0.2934, 0.4979, 0.9375], ["O", 0.1474, 0.8346, 0.9651], ["N", 0.8303, 0.1805, 0.6184], ["Ge", 0.1011, 0.6725, 0.6449], ["O", 0.1542, 0.3447, 0.6175], ["Ge", 0.3353, 0.7069, 0.8265], ["O", 0.9673, 0.3303, 0.8358], ["Hf", 0.6671, 0.3597, 0.8864], ["O", 0.6435, 0.1573, 0.6683], ["N", 0.5502, 0.423, 0.8582], ["Hf", 0.9, 0.3683, 0.7441], ["Hf", 0.9065, 0.638, 0.7117], ["O", 0.5803, 0.3777, 0.662], ["O", 0.1909, 0.3399, 0.9652], ["N", 0.8261, 0.1457, 0.9608], ["Ge", 0.5324, 0.4229, 0.7562], ["O", 0.3674, 0.6004, 0.8573], ["N", 0.6081, 0.6173, 0.7528], ["Hf", 0.3161, 0.2992, 0.7068], ["O", 0.8074, 0.4113, 0.7103], ["O", 0.5852, 0.0144, 0.7548], ["Ge", 0.0879, 0.584, 0.9154], ["O", 0.9032, 0.1242, 0.9032], ["O", 0.6188, 0.7766, 0.8092], ["Ge", 0.7157, 0.9352, 0.8305], ["O", 0.4825, 0.4795, 0.617], ["N", 0.9658, 0.6425, 0.9208], ["O", 0.3931, 0.1661, 0.704], ["N", 0.8399, 0.2467, 0.7796], ["N", 0.8186, 0.9347, 0.7619], ["O", 0.3583, 0.5113, 0.701], ["N", 0.3568, 0.1787, 0.9605], ["Ge", 0.7129, 0.9808, 0.7382], ["N", 0.7868, 0.7037, 0.691], ["O", 0.8271, 0.6616, 0.9653], ["N", 0.0088, 0.8447, 0.73]]}, "definitions": "The barrier for holes is the channel's valence edge less the insulator's, and that for electrons is the insulator's conduction edge less the channel's. By our own rule, the glass's valence edge passes over one filled level for every 20 anions, which in oxides usually puts it 0.2 to 0.7 eV under the highest, and with nitrogen can put it further. Its conduction edge passes over up to as many empty levels that are spread over fewer than ten atoms.", "run_times": ["r²SCAN and HSE06 on the channel's crystal (8 atoms): 8 s on 16 vCPUs (Intel Xeon).", "melt, quench and vibrations of the glass with PET-MAD, 6 runs (110 atoms): 1,644 to 1,852 s each on 4 vCPUs (AMD EPYC, Intel Xeon).", "r²SCAN relaxation of the glass in the DFT code, with no result: 1,956 s on 16 vCPUs (Intel Xeon).", "r²SCAN relaxation of the glass in the DFT code, 5 runs (110 atoms): 235 to 1,003 s each on 16 vCPUs (AMD EPYC, Intel Xeon).", "levels of the glass in the DFT code, once with HSE06 and twice with dielectric-dependent PBE0, 5 runs (110 atoms): 436 to 1,195 s each on 16 vCPUs (AMD EPYC, Intel Xeon).", "melt and quench of the insulator on the channel with PET-MAD, 10 runs (288 atoms): 1,057 to 2,010 s each on 16 vCPUs (AMD EPYC, Intel Xeon).", "r²SCAN relaxation of the stack in the DFT code, 10 runs (384 atoms): 260 to 846 s each on 16 vCPUs (AMD EPYC, Intel Xeon)."]}